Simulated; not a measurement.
{"formula": "NiInPuO6", "space_group": "P-31c", "property": "relaxed structure and formation energy", "method": {"name": "r²SCAN+U (U = 2.4 eV on Ni and 1 eV on Pu)", "program": "dft", "known_error": "On 18 oxides and halides of Np and Pu in our tests, each left out of the fit of its elements' energies, it missed measured formation enthalpies by 0.04 eV per atom on average, but, partly against estimated enthalpies, it put some halides 0.05 to 0.27 too low."}, "notes": ["A learned potential took the relaxation's first steps, and DFT finished it. No distortion of lower symmetry was looked for, except any that an order of spins or orbitals brings, so the crystal may be unstable against one.", "The values with spin–orbit coupling rest on a further run, with no atom moved and the spins started along c. All the others leave it out.", "The hull is built from a list of measured and predicted phases of these elements, in the same method. Most of those were relaxed by a learned potential and then loosely by DFT, which in a few left the potential's cell as it was.", "The energies of the metals with a U, and of O₂, F₂ and Cl₂, each have a shift that is fitted to measured formation enthalpies.", "The density takes Pu's mass number as 244.", "The formation energy is relative to Ni's fitted energy, tetragonal In, Pu's fitted energy and O₂'s fitted energy.", "Our list of phases has no other structure of this formula, so none was compared.", "The moments on plutonium are the spins alone, without the orbital moment, which opposes the spin and is usually as large or larger. The real moments on plutonium, and their order, may be quite different, or they may vanish.", "Plutonium has no stable isotope, so this crystal is radioactive.", "The formation energy isn't corrected for spin–orbit coupling.", "In our tests on oxides, the gap in r²SCAN with a U missed measured ones by 0.5 eV on average, and was about as often too wide as too narrow.", "With spin–orbit coupling a gap in r²SCAN+U is usually too narrow, so it needn't be nearer the real one than the gap without.", "r²SCAN+U can choose the wrong magnetic order, or give one to a crystal that really has none."], "caution": "Some of these results are doubtful; see the notes after them.", "structure": {"cell": {"a": 5.182, "c": 9.406}, "sites": [["Ni", "2c", "1/3", "2/3", 0.25], ["In", "2b", 0, 0, 0], ["Pu", "2d", "2/3", "1/3", 0.25], ["O", "12i", 0.0068, 0.3477, 0.6322]], "relaxed_in": "r²SCAN+U (U = 2.4 eV on Ni and 1 eV on Pu)", "before_relaxation": {"source": "a calculated one from the Alexandria database", "space_group": "P-31c", "cell": {"a": 5.248, "c": 9.496}, "sites": [["Ni", "2c", "1/3", "2/3", 0.25], ["In", "2b", 0, 0, 0], ["Pu", "2d", "2/3", "1/3", 0.25], ["O", "12i", 0.0084, 0.3488, 0.6329]]}}, "values": {"formation_energy_eV_per_atom": -1.883, "energy_above_hull_meV_per_atom": 138, "band_gap_eV": 1.54, "gap_is_direct": false, "least_direct_gap_eV": 1.64, "density_g_per_cm3": 7.8, "volume_Å3_per_atom": 12.15, "magnetic_order": "antiferromagnetic", "kind_of_order_is_decided_in_this_method": true, "net_moment_μB_per_formula_unit": 0.0, "band_gap_with_spin_orbit_eV": 1.37, "dimensions_of_bonding": 3, "is_polar": false, "nearest_neighbours_Å": {"Pu–O": 2.01, "Ni–O": 2.05, "In–O": 2.18}, "neighbours": {"Ni": "6 O at 2.05 Å [NiO₆ octahedron, angles 84 to 94°]", "In": "6 O at 2.18 Å [InO₆ octahedron]", "Pu": "6 O at 2.01 Å [PuO₆ octahedron, angles 86 to 92°]", "O": "1 Pu at 2.01 Å, 1 Ni at 2.05 Å and 1 In at 2.18 Å"}, "shortest_distances_of_other_pairs_Å": {"Ni–Pu": 2.99, "Ni–In": 3.81, "In–Pu": 3.81}, "lowest_mixture_of_other_formulas": [{"formula": "PuO2", "space_group": "Fm-3m", "share_of_atoms": 0.333, "formation_energy_eV_per_atom": -3.613, "structure_is_from": "the Materials Project"}, {"formula": "In2O3", "space_group": "Ia-3", "share_of_atoms": 0.278, "formation_energy_eV_per_atom": -1.94, "structure_is_from": "the Materials Project"}, {"formula": "Ni7O8", "space_group": "Fm-3m", "share_of_atoms": 0.238, "formation_energy_eV_per_atom": -1.166, "structure_is_from": "our own calculations"}, {"formula": "O2", "share_of_atoms": 0.151}], "energy_above_that_mixture_meV_per_atom": 138}, "notes_on_the_results": {"notes": ["Through its 6 O, Ni shares edges with 3 Pu, and corners with 6 In. Through its 6 O, In shares corners with 6 Ni and 6 Pu. Through its 6 O, Pu shares edges with 3 Ni, and corners with 6 In.", "Occupations of the d and f shells' natural orbitals, out of 1 for each spin, with U = 2.4 eV on Ni and 1 eV on Pu: Ni, majority 0.99 × 5 and minority 0.99 × 2, 0.98, 0.17 × 2; Pu, majority 0.99, 0.52 × 2, 0.51, 0.22 × 2, 0.20 and minority 0.34 × 3, 0.22 × 2, 0.19, 0.01. These 5f orbitals are found without spin–orbit coupling, which would mix them, so the real states are combinations of them.", "The electrons with a U may settle in several states, and this is the lowest that a search found in this cell.", "The band gap is indirect, from a point near k = (0.21, 0.17, 0.27) to Γ. The least direct gap lies at a point near k = (0.04, 0, 0.39). Here k is in the reciprocal axes of the conventional cell."]}, "run_times": {"relaxation_and_ground_state": ["The learned potential PET-OMat, first guess at the structure, which DFT may not use (18 atoms): 10 s on 4 vCPUs (AMD EPYC).", "r²SCAN+U single point, 13 runs (18 atoms): from 12 s (48 k-points, light settings) to 37 s (48 k-points, spin-polarised) on 4 vCPUs, summing to 5.2 min.", "r²SCAN+U single point, 11 runs (spin-polarised): from 17 s (18 atoms, 48 k-points) to 61 s (36 atoms, 48 k-points, light settings) on 16 vCPUs, summing to 6.4 min.", "r²SCAN+U search for the lowest filling of the orbitals, 2 runs (18 atoms, spin-polarised, light settings): 30 s (18 k-points) and 69 s (12 k-points) on 4 vCPUs.", "r²SCAN+U relaxation, 2 runs (18 atoms, spin-polarised): 55 s (48 k-points, 5 steps) and 2.2 min (196 k-points, 4 steps) on 16 vCPUs (Intel Xeon).", "r²SCAN+U single point with band energies, 3 runs (18 atoms, 196 k-points, spin-polarised): from 22 s (bands at 6 k-points) to 79 s (bands at 34 k-points) on 16 vCPUs, summing to 2.8 min.", "r²SCAN+U single point with band energies (18 atoms, 48 k-points, bands at 11 k-points, spin-polarised): 75 s on 4 vCPUs (Intel Xeon).", "r²SCAN+U+SOC single point with band energies, 2 runs (18 atoms, 48 k-points): 63 s (bands at 11 k-points) and 9.4 min (with a search for the band edges over many further k-points) on 16 vCPUs.", "Together these used 6.6 vCPU-hours."]}}